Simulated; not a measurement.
{"formula": "Au4Al", "space_group": "P2_13", "property": "vacancy", "of": {"defect": "Au vacancy", "site": ["Au", "12b", 0.0346, 0.8628, 0.6984], "charge": 0}, "method": {"name": "r²SCAN supercell, relaxed in a fixed cell", "program": "dft", "known_error": "In 25 pure metals the vacancy's energy was 0.3 eV from the measured one on average and up to 1.1 eV off; no alloy or metallic compound was checked, and of magnetic compounds only two oxides, whose O vacancies were 0.3 and 0.9 eV too high."}, "notes": ["It is in a supercell of 60 atoms that repeats every 9.9 Å.", "Its cell was run without spin, so no moment was looked for.", "In the compound the chemical potential of Au is at most its element's, and wherever it is lower, the vacancy costs less by as much.", "An element's sites are numbered in the order in which the structure lists them.", "The values leave out spin–orbit coupling.", "The remaining notes are on the crystal's structure and ground state.", "The measured crystal that matches it was made under high pressure, and may be only metastable at normal pressure."], "values": {"formation_energy_with_its_atom_put_in_its_element_eV": 0.39, "the_same_with_no_atom_moved_eV": 0.59, "element_as": "fcc Au (space group Fm-3m)", "change_of_net_moment_muB": null}, "structure": {"cell": {"a": 6.977}, "sites": [["Au", "4a", 0.0666, 0.0666, 0.0666], ["Au", "12b", 0.0346, 0.8628, 0.6984], ["Al", "4a", 0.686, 0.686, 0.686]], "relaxed_in": "r²SCAN", "starting_structure": "a measured one from the Crystallography Open Database"}, "ground_state": {"method": "r²SCAN", "program": "dft", "energy_above_hull_meV_per_atom": 0, "magnetic_order": "none"}, "notes_on_the_results": {"notes": ["Of the sites that DFT relaxed, the cheapest is Au2.", "Relaxing moves the nearest atoms: 3 Al by 0.04 Å inwards on average; 9 Au by up to 0.22 Å inwards.", "A learned potential (PET-OMat) gave DFT its first guesses, and found no other low minimum by pushing the atoms around this vacancy. Also relaxed: Au1, 0.13 eV higher (its largest move is Au's 0.27 Å)."]}, "run_times": {"this_property": ["The learned potential PET-OMat, relaxations of a supercell with a vacancy (59 atoms, 2 defect positions): 51 s on 16 vCPUs (AMD EPYC).", "r²SCAN relaxation in a fixed cell, 3 runs (18 k-points, 4 steps): from 50 s to 92 s (both of those: 59 atoms) on 16 vCPUs (AMD EPYC), summing to 3.9 min.", "r²SCAN single point, 5 runs: from 31 s (59 atoms, 18 k-points) to 4.7 min (59 atoms, 144 k-points) on 16 vCPUs (AMD EPYC), summing to 9.2 min.", "r²SCAN single point (20 atoms, 54 k-points): 19 s on 4 vCPUs (AMD EPYC).", "Together these used 3.7 vCPU-hours.", "Its runs, timed or not, include those on the perfect crystal, but not any shared ones behind its element's energy."]}}